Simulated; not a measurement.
{"formula": "Ag2Au6In", "space_group": "C2/m", "property": "electric field gradients and quadrupole couplings", "method": {"name": "r²SCAN", "program": "dft", "known_error": "These runs use's own PAW data, which differ from the ground state's."}, "notes": ["The gradients are for atoms at rest. Vzz is the tensor's principal value of largest size. A coupling is the size of eQVzz/h, for the isotope's tabulated quadrupole moment Q (Stone, IAEA, INDC(NDS)-0833, 2021). A site's number counts its element's sites in the structure's order.", "Spin–orbit coupling is left out, which can move the gradients at and beside Au and In. In our tests it moved some heavy elements' by next to nothing, and Bi's in Bi₂Se₃ by over half."], "caution": "Some of these results are doubtful; see the notes after them.", "structure": {"cell": {"a": 9.14, "b": 4.199, "c": 8.751, "beta": 106.9}, "sites": [["Ag", "4i", 0.3255, 0, 0.7699], ["Au", "4i", 0.0042, 0, 0.3324], ["Au", "4i", 0.3368, 0, 0.1102], ["Au", "4i", 0.3363, 0, 0.4453], ["In", "2a", 0, 0, 0]], "relaxed_in": "r²SCAN", "starting_structure": "a calculated one from the Alexandria database"}, "values": {"sites": {"Ag": {"Vzz_1e21_V_per_m2": -1.63, "asymmetry": 0.02}, "Au1": {"Vzz_1e21_V_per_m2": 4.42, "asymmetry": 0.31, "Vzz_axis": "along its bonds to Au and In", "isotope": "197Au", "quadrupole_coupling_size_MHz": 58.5, "highest_NQR_line_MHz": 29.7}, "Au2": {"Vzz_1e21_V_per_m2": 6.8, "asymmetry": 0.76, "Vzz_axis": "at 48° to its shortest bond (to In)", "isotope": "197Au", "quadrupole_coupling_size_MHz": 90.0, "highest_NQR_line_MHz": 49.1}, "Au3": {"Vzz_1e21_V_per_m2": -2.15, "asymmetry": 0.67, "Vzz_axis": "along a", "isotope": "197Au", "quadrupole_coupling_size_MHz": 28.5, "highest_NQR_line_MHz": 15.3}, "In": {"Vzz_1e21_V_per_m2": -2.52, "asymmetry": 0.35, "isotope": "115In", "quadrupole_coupling_size_MHz": 47.1, "highest_NQR_line_MHz": 7.77}}}, "ground_state": {"method": "r²SCAN", "program": "dft", "energy_above_hull_meV_per_atom": 19, "magnetic_order": "none"}, "notes_on_the_results": {"notes": ["At Au3, a coarser mesh of k-points changes the gradient by 6%.", "By Löwdin's projections in the DFT code, Au1's d orbitals hold 9.77 electrons, and dxy + dx²−y² − (dxz + dyz)/2 − dz² is +0.03, with z along the axis of Vzz; Au2's d orbitals hold 9.74 electrons, and dxy + dx²−y² − (dxz + dyz)/2 − dz² is +0.02, with z along the axis of Vzz; Au3's d orbitals hold 9.79 electrons, and dxy + dx²−y² − (dxz + dyz)/2 − dz² is +0.01, with z along the axis of Vzz. These counts move charge from anions to cations, so they compare only between sites with like neighbours, and to about 0.03 electron. A positive imbalance makes Vzz more positive, but uneven p orbitals, which aren't counted, often outweigh it.", "The gradient at Au1, Au2 and Au3 is less sure than the known error says. Those of linear gold(I) were 11 to 38% too small, and those of square-planar gold(III) up to 1.9 mm/s off, most of all where the measured one is near zero.", "At Ag and In, a coarser mesh of k-points may change the gradient by up to a quarter, or by 0.04 × 10²¹ V/m² where it is small."]}, "run_times": {"this_property": ["r²SCAN single point with electric field gradients (9 atoms, 2,560 k-points): 2.1 min on 16 vCPUs (Intel Xeon).", "r²SCAN single point with electric field gradients on a coarser k-mesh as a check (9 atoms, 1,296 k-points): 50 s on 16 vCPUs (Intel Xeon).", "r²SCAN single point (9 atoms, 576 k-points): 18 s on 16 vCPUs (AMD EPYC).", "Together these used 51 vCPU-minutes."]}}